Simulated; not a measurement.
{"formula": "RbTl(SeO4)2", "space_group": "R-3", "property": "orbital make-up of the electronic states", "method": {"name": "r²SCAN, with Löwdin's projections of the states", "program": "our DFT code", "known_error": "In our tests on 61 crystals, our DFT code and VASP agreed within 0.05 eV on a centre and 1 point on a share nine times in ten, but another choice of orbitals often changes a share by 10 to 60% of itself, and typically moves a centre by 0.1 eV, or by 0.3 for an early metal's d and 0.7 for a metal's p."}, "notes": ["Our DFT code projects the states on free atoms' orbitals, made orthogonal by Löwdin's method, and our own script averages over energy, so counts and shares are approximate.", "A shell's centre is the mean energy of the middle 80% of its filled states, over all its element's atoms, and its marks are the means around their 10% and 90% points. Its count includes its share of the bonds, so a formally empty shell has one too.", "What a shell has below the lowest energy that is counted, as in the 2s bands of N, O and F, is left out, so its count can be short.", "Energies are from the valence-band top, and states are counted down to −12 eV, or −17 for Rb 4p and Tl 6s. A shell may have gaps between its marks, so its centre is a mean and needn't be a level. Weight in a distant band can pull a mark far out, and the centre too.", "The shares of the highest filled and the lowest empty state are means over any states that are degenerate with them. Those within 0.3 eV can differ, since a flatter band nearby can outweigh that state.", "The rest of the states lies in shells that aren't named, such as most elements' outer s, or in no orbital, as between the atoms. Most metals' empty p shells aren't projected on, so their neighbours' counts and shares take in part of that weight.", "These states are calculated without spin–orbit coupling, which would split Rb 4p, Se 4p and Tl 6p.", "The remaining notes are on the crystal's structure and ground state.", "The gap in r²SCAN is typically 20 to 30% too narrow, by our tests."], "values": {"filled_shells": {"Rb 4p": {"electrons_per_atom": 6.0, "centre_eV": -7.64, "lower_mark_eV": -7.7, "upper_mark_eV": -7.6}, "Tl 6s": {"electrons_per_atom": 0.7, "centre_eV": -5.56, "lower_mark_eV": -9.1, "upper_mark_eV": -2.7}, "Tl 6p": {"electrons_per_atom": 0.7, "centre_eV": -4.08, "lower_mark_eV": -8.5, "upper_mark_eV": -1.6}, "Se 4p": {"electrons_per_atom": 1.4, "centre_eV": -4.94, "lower_mark_eV": -6.7, "upper_mark_eV": -3.1}, "O 2p": {"electrons_per_atom": 4.9, "centre_eV": -1.95, "lower_mark_eV": -6.0, "upper_mark_eV": -0.2}}, "shares_within_0.3_eV_of_the_valence_band_top_percent": {"O 2p": 97, "the rest": 2}, "shares_within_0.3_eV_of_the_conduction_band_bottom_percent": {"O 2p": 36, "Tl 6s": 36, "the rest": 27}, "shares_of_the_highest_filled_state_percent": {"O 2p": 97, "the rest": 2}, "shares_of_the_lowest_empty_state_percent": {"O 2p": 34, "Tl 6s": 33, "the rest": 33}}, "structure": {"cell": {"a": 5.138, "c": 25.677}, "sites": [["Rb", "3a", 0, 0, 0], ["Tl", "3b", 0, 0, 0.5], ["Se", "6c", 0, 0, 0.2408], ["O", "6c", 0, 0, 0.3038], ["O", "18f", -0.0027, 0.3038, 0.2193]], "relaxed_in": "r²SCAN", "starting_structure": "a calculated one from the Alexandria database"}, "ground_state": {"method": "r²SCAN", "program": "our DFT code", "energy_above_hull_meV_per_atom": 0, "magnetic_order": "none"}, "notes_on_the_results": {"notes": ["The highest energy at which Rb 4p holds most of the states is −7.49 eV, and the next band begins 0.65 eV above that."]}, "run_times": {"this_property": ["Our DFT code, r²SCAN single point with density of states (12 atoms, 6×6×6 k-mesh, 13×13×13 k-mesh for the density of states): 18 s on 16 vCPUs (AMD EPYC)."]}}